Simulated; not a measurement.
{"property": "adsorption energy", "adsorbate": "GaEt3", "adsorbate_name": "triethylgallium", "adsorbate_formula": "C6H15Ga", "surface": "bare rutile TiO₂(110)", "series": ["Adsorption of GaEt3 on rutile TiO₂(110), changing how the surface is ended"], "definition": "The energy of the slab with one adsorbate, less those of the relaxed clean slab and the free adsorbate, so that a negative one means binding. It has no zero-point, thermal or spin–orbit term.", "method": "Plane-wave PAW DFT, with a dipole correction and Gaussian smearing of 0.01 eV, extrapolated to none. r²SCAN+rVV10 relaxed the slabs at a cutoff of 570 eV with a shifted 2×2 mesh. rev-vdW-DF2, RPBE-D3, HSE06-D3 and ωB97M-V are self-consistent single points on those structures, at 510 eV (570 for ωB97M-V). D3 is the dftd3 library's, with zero damping for RPBE and Becke–Johnson damping for HSE06. The free adsorbate is in a box, at Γ, relaxed from a conformer that the learned potential OrbMol chose. The DFT code's cutoffs are the middle of a smooth edge, and its single points have its search for lower electronic states. The slab's runs have no spin, and that with the adsorbate was tested for a magnetic state.", "slab": "The slab was cut from the bulk crystal, with 3 trilayers, of which the lowest is held. Its back has split water, which stands in for the crystal below. Its cell has 78 O, 12 H and 36 Ti, and one adsorbate on one side, which is 0.87 per nm².", "search": "The learned potential PET-MAD with D3 and another learned potential proposed poses from 240 starts and 48 further moves. DFT took a few steps in 13 trials, and went on to relax 6. The search was for the whole molecule, and didn't look for its reactions, whose products may lie much lower. Starts were put in contact, so a barrier may lie between the gas and a structure here.", "known_errors": "Against 25 measured energies of small molecules on bare MgO, TiO₂ and ZnO, r²SCAN+rVV10 passed our check. It missed them by 0.12 eV on average (20% of their mean), always binding too strongly, and changes between like cases by 0.08 eV (23%). The other methods' errors in the energies were 9% in rev-vdW-DF2, 17% in RPBE-D3, 24% in HSE06-D3 and 19% in ωB97M-V. None of those adsorbates had Ga, so this case counts as unchecked. In 76 adsorptions of molecules on silicon and, less often, its oxide and nitride, mostly weak ones, the mean differences from our values corrected to CCSD(T) were 8% (0.05 eV) for r²SCAN+rVV10, 10% for rev-vdW-DF2, 12% for ωB97M-V, 15% for RPBE-D3 and 17% for HSE06-D3. In 70 random cases, two searches that were at least as thorough as this one differed by over 0.05 eV in five (by up to 1.2 eV, or about 50%), and in a sixth only one of them found a minimum with the molecule whole. So a lower structure is missed in a few per cent or more. In 25 cases, 1.3 to 2 times the area moved the energy by 0.02 eV on average (1%), and 0.19 at most. In 27 cases on nine crystalline faces, a slab half as thick again moved it by 0.01 eV on average (1%) and 0.08 at most, but on rutile TiO₂(110) the thickness moved it by up to 0.3 eV (12%).", "notes": ["Binding on this face swings with the number of layers. On the bare slab, split water is bound about 0.1 eV (8%) more strongly than the mean for six and seven layers, and NH₃ within 2% of it. The slab's highest filled level lies in its lower half, about 0.3 eV inside the upper half's gap."], "doubts": ["Some of these results are doubtful; see the notes after them."], "adsorption_energy_eV": {"r²SCAN+rVV10": -1.37, "rev-vdW-DF2": -1.03, "RPBE-D3": -1.17, "HSE06-D3": -1.5, "ωB97M-V": -1.37}, "agreement": "The 5 functionals agree on the sign. They span 0.47 eV, or 34% of r²SCAN+rVV10's value.", "lower_product_from_another_start": {"about": "So in r²SCAN+rVV10 the whole adsorbate is at best metastable. The barrier to this wasn't calculated and may be high, and other products may lie lower.", "mesh": "This state may have a partly filled band, so it and the clean slab also had single points with a shifted 4×4 mesh. Those move its energy in r²SCAN+rVV10 only by 0.01 eV (0% of the first value), and the first mesh's values are kept.", "binding": "It is split into C4H10Ga (bonded to the surface's O) and C2H5 (bonded to the surface's O). Within the adsorbate 1 Ga–C bond opened.", "energy_from_the_same_zero_eV": {"r²SCAN+rVV10": -1.94, "rev-vdW-DF2": -1.82, "RPBE-D3": -1.79, "HSE06-D3": -1.63, "ωB97M-V": null}, "why_null": {"ωB97M-V": "This state may have a partly filled band, which a hybrid with full exchange at long range doesn't suit."}}, "log10_of_the_desorption_rate_per_s": {"about": "Only an estimate, which takes the binding energy for the barrier. Its prefactor of 1e16 per second is assumed, and could be off by two or three powers of ten. Each 0.1 eV of error in the energy is about another, and r²SCAN+rVV10 mostly binds too strongly, so the true rate is probably higher, and may lie outside the range. A reaction may come first.", "150 °C": {"r²SCAN+rVV10": 0, "range_over_the_functionals": [-2, 4]}, "300 °C": {"r²SCAN+rVV10": 4, "range_over_the_functionals": [3, 7]}}, "in_r²SCAN+rVV10": {"geometry": {"about": "A bond here is a distance within 0.4 Å of the sum of two covalent radii, or 0.3 Å with H.", "binding": "Its Ga is bonded to 1 O of the surface.", "bonds_to_the_surface": {"adsorbate Ga (which had bonds to 3 C) to surface O (which had bonds to 2 Ti)": {"ang": [2.13], "bond_index_ICOBI": [0.36]}}, "height_of_its_lowest_C_over_the_outermost_O_ang": 1.43, "its_most_changed_bonds_free_and_adsorbed_ang": {"Ga–C": [[1.971, 2.029], [1.971, 1.99], [1.971, 1.978]], "C–H": [[1.092, 1.103], [1.096, 1.107], [1.092, 1.098], [1.096, 1.091]]}, "angles_free_and_adsorbed_deg": {"at its bonded Ga": [[119.9, 120.0, 120.0], [106.8, 115.0, 119.8]]}, "largest_move_in_the_slab_but_for_H_ang": {"O": 0.15}, "shortest_distance_to_its_periodic_images_ang": 4.25}, "parts_of_the_energy_eV": {"straining_the_slab": 0.28, "straining_the_adsorbate": 0.54, "between_its_periodic_images_without_the_slab": -0.01, "joining_the_two_in_those_shapes": -2.18}, "rVV10's_term_within_the_whole_eV": -0.7, "bader_charges_e": {"net_on_the_adsorbate's_atoms": 0.06, "at_its_closest_bonds_before_and_after": {"adsorbate Ga (which had bonds to 3 C)": [1.26, 1.37], "surface O (which had bonds to 2 Ti)": [-1.04, -1.16]}}, "dipole_of_the_free_adsorbate_debye": 0.01, "shift_of_the_vacuum_level_on_adsorption_eV": -0.13, "other_relaxed_structures": [{"binding": "Its Ga is bonded to 1 O of the surface.", "closest_bonds": ["adsorbate Ga (which had bonds to 3 C) to surface O (which had bonds to 2 Ti), 2.18 Å"], "energy_from_the_same_zero_eV": -1.25}, {"binding": "Its C is near enough to the surface's Ti for a long or partial bond.", "closest_bonds": ["adsorbate C (which had bonds to 1 C, 2 H and 1 Ga) to surface Ti (which had bonds to 5 O), 2.83 Å"], "energy_from_the_same_zero_eV": -1.15}], "structure": {"about": "In Å, from the slab's nearest atom, with z along the outward normal.", "cell_ang": [[10.972, 0.0, 0.0], [3.312, 10.46, 0.0], [0.0, 0.0, 31.0]], "adsorbate": ["Ga -0.67 0.87 1.82", "C -3.67 0.47 1.75", "C -2.36 0.01 2.41", "H -4.56 0.18 2.33", "H -3.72 1.55 1.61", "H -3.77 -0.04 0.78", "H -2.30 -1.08 2.40", "H -2.39 0.30 3.47", "C 0.07 3.82 1.41", "C -1.09 2.82 1.47", "H 0.88 3.47 0.75", "H -0.24 4.83 1.14", "H 0.57 3.89 2.38", "H -1.66 3.02 2.39", "H -1.87 3.08 0.74", "C 1.58 -0.87 2.65", "C 1.00 0.54 2.83", "H 0.84 -1.64 2.89", "H 1.88 -1.03 1.61", "H 2.46 -1.04 3.27", "H 1.75 1.29 2.55", "H 0.77 0.71 3.89"], "nearest_atoms_of_the_slab": ["O 0.00 0.00 0.00", "Ti -1.80 2.49 -1.41", "Ti 0.54 4.27 -1.43", "Ti -4.21 0.78 -1.42", "O -1.36 4.38 -1.22", "O -4.69 -1.11 -1.18", "O 0.10 2.38 -1.27", "O -2.30 -1.85 -0.04", "O 2.43 1.66 -0.03", "O -2.30 0.63 -1.20", "O 2.48 4.15 -1.16", "O -1.36 6.85 -0.02", "O -3.74 2.62 -1.13", "O 2.45 -0.87 -1.10", "O -3.73 5.11 -0.01", "O 1.03 6.12 -1.13", "O -6.13 0.87 -1.10", "Ti -3.50 -2.73 -1.10", "Ti 1.30 0.77 -1.12", "Ti -1.12 -1.01 -1.12", "Ti -2.56 5.99 -1.09", "O -6.13 3.38 -0.01", "Ti 3.67 2.52 -1.08", "Ti 2.00 -2.72 -1.45", "O 0.10 -2.60 -1.10", "Ti -6.59 -0.98 -1.45", "Ti -4.93 4.25 -1.07", "O 3.91 -2.83 -1.12"]}}, "orbital_levels_from_the_vacuum_eV": {"about": "A thin slab's edges differ from a thick crystal's, and may be those of either face. An empty level within 1.2 eV of the vacuum is left out.", "r²SCAN+rVV10": {"clean_slab_over_the_whole_zone": {"highest_filled": -7.53, "lowest_empty": -5.3}, "free_adsorbate": {"highest_filled": -5.84}, "clean_slab_on_the_mesh": {"highest_filled": -7.59, "lowest_empty": -5.22}, "with_the_adsorbate_on_the_mesh": {"highest_filled": -5.83, "lowest_empty": -5.06, "shares_of_those_on_the_adsorbate": [0.97, 0.0]}}, "HSE06": {"clean_slab_over_the_whole_zone": {"highest_filled": -8.26, "lowest_empty": -4.88}, "free_adsorbate": {"highest_filled": -6.43}, "clean_slab_on_the_mesh": {"highest_filled": -8.33, "lowest_empty": -4.82}, "with_the_adsorbate_on_the_mesh": {"highest_filled": -6.37, "lowest_empty": -4.74, "shares_of_those_on_the_adsorbate": [0.98, 0.0]}}}, "notes_on_the_results": {"doubts": ["In the product from another start the highest filled level lies on the slab, and in HSE06 is 3.3 eV above that of the clean one, when both are counted from the vacuum on the slab's far side. That is close to the clean one's gap on the relaxations' mesh (3.5 eV), given that a transfer of charge also shifts the bands. So electrons have probably gone into the slab's conduction band. That energy may then depend more than usual on the coverage and the functional, and a self-trapped state, which could be lower, wasn't searched for."]}, "runs_below": "They are those on the slab with its adsorbate, and any that ran out of memory. The references' had like inputs, and are left out with their warnings. The first steps were stopped after six on purpose, which the DFT code can call a failure.", "run_times": ["relaxations with a learned potential, and not DFT (148 atoms): 33 s on one shared H100.", "search for poses with the learned potential PET-MAD-S 1.6.0 and D3 (148 atoms): 1,524 s on 16 vCPUs (AMD EPYC).", "r²SCAN+rVV10 first steps from several poses in the DFT code, 4 runs (148 atoms): 643 to 2,373 s each on 8 vCPUs (AMD EPYC, Intel Xeon).", "r²SCAN+rVV10 relaxation, 6 runs (148 atoms): 519 to 2,120 s each on 8 vCPUs (AMD EPYC, Intel Xeon).", "r²SCAN+rVV10 single point, 5 runs (148 atoms): 326 to 1,647 s each on 16 vCPUs (AMD EPYC, Intel Xeon).", "r²SCAN+rVV10 relaxation (148 atoms): 462 s on 16 vCPUs (AMD EPYC).", "rev-vdW-DF2 and RPBE single points (148 atoms): 125 s on 8 vCPUs (AMD EPYC).", "HSE06 single point (148 atoms): 3,131 s on 16 vCPUs (Intel Xeon).", "run in the DFT code that needed more memory, 3 runs: 839 to 2,302 s each on 16 vCPUs (AMD EPYC, Intel Xeon).", "ωB97M-V single point (148 atoms): 2,552 s on 32 vCPUs (AMD EPYC).", "rev-vdW-DF2 and RPBE single points (148 atoms): 785 s on 16 vCPUs (AMD EPYC).", "HSE06 single point (148 atoms): 6,484 s on 32 vCPUs (AMD EPYC).", "run in the DFT code that needed more memory: 24,107 s on 32 vCPUs (AMD EPYC).", "ωB97M-V single point (148 atoms): 21,774 s on 60 vCPUs (AMD EPYC).", "r²SCAN+rVV10 single point (148 atoms): 2,780 s on 32 vCPUs (Intel Xeon)."]}